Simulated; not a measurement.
{"formula": "Bi2CdNpO8", "space_group": "Cmmm", "property": "electric field gradients and quadrupole couplings", "method": {"name": "r²SCAN", "program": "dft", "known_error": "In our tests on 74 crystals, none a known magnet or with a U, 83 quadrupole couplings lay typically 10% from the measured ones, but small ones can be far off, and in four salts with nearly degenerate d orbitals Fe's Mössbauer splittings were mostly 1.6 to 3 times too large."}, "notes": ["The gradients are for atoms at rest. Vzz is the tensor's principal value of largest size. A coupling is the size of eQVzz/h, for the isotope's tabulated quadrupole moment Q (Stone, IAEA, INDC(NDS)-0833, 2021, and for Bi arXiv:2503.19488). A site's number counts its element's sites in the structure's order. The gradients are calculated with harder PAW data than usual, which can change the gradients at elements other than Bi by about a tenth.", "Spin–orbit coupling is left out, which can move the gradients at and beside Bi and Np. In our tests it moved some heavy elements' by next to nothing, and Bi's in Bi₂Se₃ by over half.", "The gradients are those of the magnetic state, whose order, uneven filling of the orbitals or slight distortion can give a site a gradient or an asymmetry that the structure's symmetry forbids. Where it makes a site's atoms differ, the largest is given. An NQR line leaves out the hyperfine field of that order, which would split it.", "The remaining notes are on the crystal's structure and ground state.", "A partly filled 5f shell has several states in r²SCAN, and a calculation can end in one that is up to 0.1 eV per atom above the lowest, with another gap and another ranking of the magnetic orders.", "The ground state's moments on neptunium are the spins alone, without the orbital moments that spin–orbit coupling brings. The real moments on neptunium, and their order, may be quite different, or they may vanish.", "r²SCAN can give a metal moments that are too large, or that the real one lacks, and can choose the wrong order."], "caution": "Some of these results are doubtful; see the notes after them.", "values": {"sites": {"Bi": {"Vzz_1e21_V_per_m2": -20.4, "asymmetry": 0.01, "Vzz_axis": "along c", "isotope": "209Bi", "quadrupole_coupling_size_MHz": 208, "highest_NQR_line_MHz": 34.7}, "Cd": {"Vzz_1e21_V_per_m2": -12.1, "asymmetry": 0.8}, "Np": {"Vzz_1e21_V_per_m2": null}, "O1": {"Vzz_1e21_V_per_m2": 12.0, "asymmetry": 0.79, "isotope": "17O", "quadrupole_coupling_size_MHz": 7.42, "highest_NQR_line_MHz": 2.03}, "O2": {"Vzz_1e21_V_per_m2": -8.57, "asymmetry": 0.87, "isotope": "17O", "quadrupole_coupling_size_MHz": 5.31, "highest_NQR_line_MHz": 1.43}, "O3": {"Vzz_1e21_V_per_m2": 6.5, "asymmetry": 0.47, "isotope": "17O", "quadrupole_coupling_size_MHz": 4.03, "highest_NQR_line_MHz": 1.16}}}, "structure": {"cell": {"a": 7.127, "b": 7.175, "c": 6.954}, "sites": [["Bi", "4k", 0, 0, 0.2463], ["Cd", "2b", 0.5, 0, 0], ["Np", "2c", 0.5, 0, 0.5], ["O", "4g", 0.19, 0, 0], ["O", "4h", 0.1972, 0, 0.5], ["O", "8n", 0, 0.3106, 0.2822]], "relaxed_in": "r²SCAN", "starting_structure": "a calculated one from the Alexandria database"}, "ground_state": {"method": "r²SCAN", "program": "dft", "energy_above_hull_meV_per_atom": 74, "magnetic_order": "ferromagnetic", "kind_of_order_is_decided_in_this_method": false}, "notes_on_the_results": {"notes": ["In 10²¹ V/m², Vzz comes out as −22.7 (asymmetry 0.72) at Np. That isn't given as a value, since the f shell may be partly filled, and this calculation can't be relied on for which of its orbitals are filled.", "By Löwdin's projections, Bi's p orbital along the axis of Vzz holds 0.54 electrons, and the two across it 0.52 each on average. These counts move charge from anions to cations, so they compare only between sites with like neighbours, and to about 0.03 electron. In our tests an imbalance of under 0.2 electron followed the gradient poorly.", "At Cd, O1, O2 and O3, a coarser mesh of k-points may change the gradient by up to a quarter, or by 0.04 × 10²¹ V/m² where it is small.", "Where the asymmetry is near 1, Vzz's sign and axis say little.", "The remaining notes are on the crystal's structure and ground state.", "The magnetic order is undecided, since the lowest states are too close to rank with confidence.", "r²SCAN puts the filled 5f levels of neptunium too high and the empty ones too low, which can close a gap, and then makes its magnetic order unreliable. Such salts are usually insulators, so the real crystal may well have a gap."]}, "run_times": {"this_property": ["r²SCAN single point with electric field gradients, 2 runs (12 atoms, spin-polarised, 800 eV cutoff): 1.9 min (500 k-points) and 3.0 min (1,134 k-points) on 16 vCPUs (Intel Xeon).", "r²SCAN single point (12 atoms, 512 k-points, spin-polarised): 43 s on 16 vCPUs (Intel Xeon).", "Together these used 90 vCPU-minutes."]}}